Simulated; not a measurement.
{"formula": "Ga2Te3", "space_group": "Cc", "property": "point defect", "of": {"defect": "F on Te's site", "site": ["Te", "4a", 0.1275, 0.4176, 0.3581]}, "method": {"name": "DD-RSH-CAM supercell at one k-point, with the atoms held where r²SCAN+rVV10 left them after a search in PBEsol, and corrected for its size", "program": "VASP 6.6.1, with our DFT code for the band gap and the permittivities, and pydefect 0.10.1 for the correction", "known_error": "Seventeen donors' levels were 0.19 eV from measured ones on average, but the six deeper than 0.1 eV were 0.4 off and the worst 1.7."}, "notes": ["Charges from +1 to −1 were calculated, in a supercell of 50 atoms whose images lie 11.7 Å apart. There, at one mean-value k-point, away from Γ, VASP relaxed 13 defect structures with PBEsol, and then, with r²SCAN+rVV10, the best at each charge that the defect held. A relaxation stops, often at its first step in the second functional, once it is predicted to gain under 4 meV more in the first or 8 meV in the second, and that gain is counted. One that runs out of steps may have up to 50 meV left. The size correction (after Kumagai and Oba) uses a static permittivity of 12.0 to 15.3 by axis. Of three sites it is on the one that is lowest at a charge of +1, by 0.70 and 1.11 eV in PBEsol. Its other charges were started only there, and on another site its levels may differ.", "Only the nearest neighbours are listed, so longer bonds may be left out.", "The remaining notes are on the crystal's structure and ground state.", "Without spin–orbit coupling, a narrow gap in r²SCAN+rVV10 of a compound of Sb, Te, Hg or Tl can be too wide as well as too narrow.", "With spin–orbit coupling a gap in r²SCAN+rVV10 is usually too narrow, so it needn't be nearer the real one than the gap without."], "values": {"host_band_gap_eV": 1.49, "stable_charges": [1, -1], "transition_levels": [{"charges": "+1/-1", "above_valence_band_eV": 0.73, "below_conduction_band_eV": 0.76}]}, "structure": {"cell": {"a": 7.231, "b": 12.634, "c": 7.21, "beta": 108.83}, "sites": [["Ga", "4a", 0, 0.0866, 0], ["Ga", "4a", 0.0283, 0.2497, 0.5032], ["Te", "4a", 0.1275, 0.4176, 0.3581], ["Te", "4a", 0.1384, 0.2637, 0.8915], ["Te", "4a", 0.1697, 0.0772, 0.3873]], "relaxed_in": "r²SCAN+rVV10", "starting_structure": "a calculated one from the Materials Project"}, "ground_state": {"method": "r²SCAN+rVV10", "program": "our DFT code", "energy_above_hull_meV_per_atom": 0, "magnetic_order": "none"}, "notes_on_the_results": {"notes": ["VASP then ran DD-RSH-CAM on three of the defect's structures and on the perfect cell, with the atoms held. Those are the states that were stable in r²SCAN or might become so, and the hybrid hasn't tested any other charge. The valence-band top is the perfect cell's highest level, moved by r²SCAN's step from its k-point to the true top, and the gap of 1.5 eV is DD-RSH-CAM's by our DFT code. These values leave out spin–orbit coupling, which narrows the ground state's gap by 0.16 eV. DD-RSH-CAM's share of exact exchange falls from 100% at short range to 10% at long range, which is the inverse of the crystal's electronic permittivity, and is half way between at 0.4 Å.", "As the Fermi level rises through the gap, the defect's charge goes from +1 to −1. (+1/−1) lies 0.73 eV above the valence-band top and 0.76 eV below the conduction-band bottom. It takes more than one electron at once (negative U), and there the charge 0 lies 0.15 eV higher.", "Counting from the valence-band top, the study from r²SCAN+rVV10's energies, in HSE06's gap of 1.3 eV, has (+1/−1) at 0.57 eV. That puts (+1/−1) 0.78 eV below HSE06's conduction-band bottom.", "At a charge of +1, it has 2 Ga at 1.97 to 2.01 Å, where Te had 2 Ga at 2.56 Å, and lies 1.1 Å off the site. At a charge of −1, it has 2 Ga at 1.84 to 2.34 Å, where Te had 2 Ga at 2.56 Å, and lies 1.1 Å off the site, and one Ga atom has moved 1.0 Å towards the defect's site."]}, "run_times": {"this_property": ["Our DFT code, r²SCAN DFPT permittivity and Born charges with their ground state (10 atoms, 80 k-points, 6×6×6 k-mesh for the density and further k-points of its own for the field's response): 3.3 min on 16 vCPUs (AMD EPYC).", "Our DFT code, RPA@r²SCAN dielectric matrix at one q-point with its ground state (10 atoms, 3 k-points, 1,300 empty bands, 150 eV screening cutoff): 48 s on 16 vCPUs (AMD EPYC).", "Our DFT code, DD-RSH-CAM single point (10 atoms, 60 k-points): 4.8 min on 16 vCPUs (AMD EPYC).", "Our DFT code, DD-RSH-CAM's screened stand-in single point with band energies (10 atoms, 60 k-points, bands at 5 k-points): 5.0 min on 16 vCPUs (AMD EPYC).", "Our DFT code, r²SCAN single point, 2 runs (10 atoms): 14 s (36 k-points) and 27 s (5×5×5 k-mesh) on 4 vCPUs (AMD EPYC).", "Our DFT code, r²SCAN single point with band energies (10 atoms, 36 k-points, bands at 79 k-points): 18 s on 16 vCPUs (AMD EPYC).", "Our DFT code, r²SCAN single point with band energies, 3 runs (10 atoms): from 18 s (4×4×4 k-mesh, bands at 4 k-points) to 26 s (36 k-points, bands at 46 k-points) on 4 vCPUs (AMD EPYC), summing to 68 s.", "Our DFT code, HSE06 single point with band energies (10 atoms, 60 k-points, bands at 5 k-points): 5.0 min on 16 vCPUs (AMD EPYC).", "Our DFT code, r²SCAN DFPT Γ-point phonons, permittivity and Born charges with their ground state (10 atoms, 80 k-points, 6×6×6 k-mesh for the density and further k-points of its own for the field's response): 3.9 min on 16 vCPUs (AMD EPYC).", "pydefect, finite-size charge corrections, 14 runs: 1 to 3 s each on 4 vCPUs (AMD EPYC), summing to 33 s.", "Its runs, timed or not, include those on the perfect crystal, and the semilocal search for the defect's structures."]}}